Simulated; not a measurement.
{"series": "Al adatoms at an A step (with a square microfacet) of Al(111), with a solute in its edge", "what_changes": "the solute", "about": "These values are gathered from the members' own records, and the series may have further members that aren't given here. A pair of members is compared in the methods that have both. The methods disagree on it if two put it in opposite orders, each by more than any stated margin, and it's otherwise too close to tell if one is within that margin. Signs are counted likewise. A percentage is null where the mean size is within the margin. Agreement between methods doesn't show that they're right.", "quantities": [{"quantity": "barrier for hopping along the step's foot, in eV", "methods_and_checks": ["Plane-wave PAW in the DFT code. Sites and paths were searched on a learned potential that was corrected to each member's first method, and were converged in every semilocal one, while any hybrid's values are single points. The steps lie only four to six rows apart, and wider terraces weren't tried. That, the slab's thinness and its k-mesh can each move a small value by a large part of itself. A barrier for hopping is the highest saddle on the lowest route that was found from the adatom's lowest site to a copy of it, less that site's energy. Against 5 measured barriers along steps, r²SCAN+rVV10's median error is 35% (0.27 eV), and against 10 measured Ehrlich–Schwoebel barriers it is 0.15 eV (120% of their mean size), with 0.68 eV the worst. PBEsol's are 39% and 136%, and RPBE's 30% and 98%. Always guessing the median measured value would err by 18% and 0.05 eV (44%), so both miss our marks. It was noticed afterwards that one measured descent probably counts from a trap at the step's brink. Counted so, r²SCAN+rVV10's median error falls to 0.10 eV (85%), which still misses. Real steps have kinks, at which descent can be easier."], "members": [{"member": "none", "r²SCAN+rVV10": 0.413, "PBEsol": 0.352, "RPBE": 0.345}, {"member": "Mg", "note": "Its own record lists a doubt, and the adatom is only metastable on the surface.", "r²SCAN+rVV10": 0.332, "PBEsol": 0.305, "RPBE": 0.283}, {"member": "Si", "note": "Its own record lists a doubt, and the adatom is only metastable on the surface.", "r²SCAN+rVV10": 0.515, "PBEsol": 0.436, "RPBE": 0.435}, {"member": "Ti", "note": "Its own record lists a doubt.", "PBEsol": 0.649, "r²SCAN+rVV10": 0.654, "RPBE": 0.609}, {"member": "Mn", "note": "Its own record lists a doubt.", "PBEsol": 0.741, "r²SCAN+rVV10": 0.517, "RPBE": 0.447}, {"member": "Cu", "r²SCAN+rVV10": 0.533, "PBEsol": 0.459, "RPBE": 0.438}, {"member": "Zn", "note": "Its own record lists a doubt, and the adatom is only metastable on the surface.", "r²SCAN+rVV10": 0.467, "PBEsol": 0.4, "RPBE": 0.383}, {"member": "Ge", "note": "Its own record lists a doubt, and the adatom is only metastable on the surface.", "r²SCAN+rVV10": 0.455, "PBEsol": 0.385, "RPBE": 0.362}, {"member": "Ag", "note": "Its own record lists a doubt, and the adatom is only metastable on the surface.", "r²SCAN+rVV10": 0.444, "PBEsol": 0.383, "RPBE": 0.366}, {"member": "In", "note": "Its own record lists a doubt, and the adatom is only metastable on the surface.", "r²SCAN+rVV10": 0.344, "PBEsol": 0.3, "RPBE": 0.281}, {"member": "Sb", "note": "Its own record lists a doubt, and the adatom is only metastable on the surface.", "r²SCAN+rVV10": 0.265, "PBEsol": 0.24, "RPBE": 0.204}, {"member": "Ta", "note": "Its own record lists a doubt, and the adatom is only metastable on the surface.", "r²SCAN+rVV10": 0.944}, {"member": "W", "note": "Its own record lists a doubt, and the adatom is only metastable on the surface.", "PBEsol": 0.752, "r²SCAN+rVV10": 1.015, "RPBE": 0.694}, {"member": "Bi", "note": "Its own record lists a doubt, and the adatom is only metastable on the surface.", "r²SCAN+rVV10": 0.228, "PBEsol": 0.211, "RPBE": 0.184}], "agreement": {"margin": 0.02, "all methods": {"on_each_member's_sign": {"agree": 13, "disagree": 0}, "on_each_pair's_order": {"agree": 67, "disagree": 1, "too_close_to_tell": 10}}, "PBEsol against r²SCAN+rVV10": {"on_each_member's_sign": {"agree": 13, "disagree": 0}, "on_each_pair's_order": {"agree": 69, "disagree": 1, "too_close_to_tell": 8}, "mean_difference": -0.0438, "mean_absolute_difference_as_percent_of_the_mean_size": 16.5, "mean_absolute_difference_in_changes_between_members_as_percent_of_their_mean_size": 45.7}, "RPBE against r²SCAN+rVV10": {"on_each_member's_sign": {"agree": 13, "disagree": 0}, "on_each_pair's_order": {"agree": 69, "disagree": 0, "too_close_to_tell": 9}, "mean_difference": -0.0885, "mean_absolute_difference_as_percent_of_the_mean_size": 18.6, "mean_absolute_difference_in_changes_between_members_as_percent_of_their_mean_size": 26.8}}}, {"quantity": "Ehrlich–Schwoebel barrier, by a hop, in eV", "methods_and_checks": ["Plane-wave PAW in the DFT code. Sites and paths were searched on a learned potential that was corrected to each member's first method, and were converged in every semilocal one, while any hybrid's values are single points. The steps lie only four to six rows apart, and wider terraces weren't tried. That, the slab's thinness and its k-mesh can each move a small value by a large part of itself. An Ehrlich–Schwoebel barrier is the descent's saddle less that of the terrace's hop. Against 5 measured barriers along steps, r²SCAN+rVV10's median error is 35% (0.27 eV), and against 10 measured Ehrlich–Schwoebel barriers it is 0.15 eV (120% of their mean size), with 0.68 eV the worst. PBEsol's are 39% and 136%, and RPBE's 30% and 98%. Always guessing the median measured value would err by 18% and 0.05 eV (44%), so both miss our marks. It was noticed afterwards that one measured descent probably counts from a trap at the step's brink. Counted so, r²SCAN+rVV10's median error falls to 0.10 eV (85%), which still misses. Real steps have kinks, at which descent can be easier."], "members": [{"member": "none", "r²SCAN+rVV10": 0.368, "PBEsol": 0.382, "RPBE": 0.298}, {"member": "Mg", "note": "Its own record lists a doubt, and the adatom is only metastable on the surface.", "r²SCAN+rVV10": 0.63, "PBEsol": 0.654, "RPBE": 0.537}, {"member": "Si", "note": "Its own record lists a doubt, and the adatom is only metastable on the surface.", "r²SCAN+rVV10": 0.132, "PBEsol": 0.131, "RPBE": 0.116}, {"member": "Cu", "r²SCAN+rVV10": 0.004, "PBEsol": 0.009, "RPBE": -0.007}, {"member": "Ge", "note": "Its own record lists a doubt, and the adatom is only metastable on the surface.", "r²SCAN+rVV10": 0.335, "PBEsol": 0.349, "RPBE": 0.338}, {"member": "Ag", "note": "Its own record lists a doubt, and the adatom is only metastable on the surface.", "r²SCAN+rVV10": 0.304, "RPBE": 0.343}, {"member": "In", "note": "Its own record lists a doubt, and the adatom is only metastable on the surface.", "r²SCAN+rVV10": 0.555, "PBEsol": 0.561, "RPBE": 0.491}, {"member": "Sb", "note": "Its own record lists a doubt, and the adatom is only metastable on the surface.", "r²SCAN+rVV10": 0.59, "PBEsol": 0.582, "RPBE": 0.508}, {"member": "W", "note": "Its own record lists a doubt, and the adatom is only metastable on the surface.", "PBEsol": -0.091, "RPBE": -0.082}, {"member": "Bi", "note": "Its own record lists a doubt, and the adatom is only metastable on the surface.", "r²SCAN+rVV10": 0.667, "PBEsol": 0.634, "RPBE": 0.564}], "agreement": {"margin": 0.02, "all methods": {"on_each_member's_sign": {"agree": 9, "disagree": 0, "too_close_to_tell": 1}, "on_each_pair's_order": {"agree": 39, "disagree": 2, "too_close_to_tell": 3}}, "r²SCAN+rVV10 against RPBE": {"on_each_member's_sign": {"agree": 8, "disagree": 0, "too_close_to_tell": 1}, "on_each_pair's_order": {"agree": 32, "disagree": 2, "too_close_to_tell": 2}, "mean_difference": 0.0441, "mean_absolute_difference_as_percent_of_the_mean_size": 15.0, "mean_absolute_difference_in_changes_between_members_as_percent_of_their_mean_size": 25.5}, "PBEsol against RPBE": {"on_each_member's_sign": {"agree": 8, "disagree": 0, "too_close_to_tell": 1}, "on_each_pair's_order": {"agree": 33, "disagree": 1, "too_close_to_tell": 2}, "mean_difference": 0.0498, "mean_absolute_difference_as_percent_of_the_mean_size": 15.8, "mean_absolute_difference_in_changes_between_members_as_percent_of_their_mean_size": 17.2}}}, {"quantity": "Ehrlich–Schwoebel barrier, by exchange, in eV", "methods_and_checks": ["Plane-wave PAW in the DFT code. Sites and paths were searched on a learned potential that was corrected to each member's first method, and were converged in every semilocal one, while any hybrid's values are single points. The steps lie only four to six rows apart, and wider terraces weren't tried. That, the slab's thinness and its k-mesh can each move a small value by a large part of itself. An Ehrlich–Schwoebel barrier is the descent's saddle less that of the terrace's hop. Against 5 measured barriers along steps, r²SCAN+rVV10's median error is 35% (0.27 eV), and against 10 measured Ehrlich–Schwoebel barriers it is 0.15 eV (120% of their mean size), with 0.68 eV the worst. PBEsol's are 39% and 136%, and RPBE's 30% and 98%. Always guessing the median measured value would err by 18% and 0.05 eV (44%), so both miss our marks. It was noticed afterwards that one measured descent probably counts from a trap at the step's brink. Counted so, r²SCAN+rVV10's median error falls to 0.10 eV (85%), which still misses. Real steps have kinks, at which descent can be easier."], "members": [{"member": "none", "r²SCAN+rVV10": -0.035, "PBEsol": -0.04, "RPBE": -0.027}, {"member": "Mg", "note": "Its own record lists a doubt, and the adatom is only metastable on the surface.", "r²SCAN+rVV10": -0.039, "PBEsol": -0.038, "RPBE": -0.012}, {"member": "Si", "note": "Its own record lists a doubt, and the adatom is only metastable on the surface.", "r²SCAN+rVV10": -0.227, "PBEsol": -0.214, "RPBE": -0.189}, {"member": "Ti", "note": "Its own record lists a doubt.", "r²SCAN+rVV10": -0.158}, {"member": "Cu", "r²SCAN+rVV10": 0.004, "PBEsol": 0.009, "RPBE": -0.007}, {"member": "Zn", "note": "Its own record lists a doubt, and the adatom is only metastable on the surface.", "r²SCAN+rVV10": 0.011, "PBEsol": 0.016, "RPBE": -0.003}, {"member": "Ge", "note": "Its own record lists a doubt, and the adatom is only metastable on the surface.", "r²SCAN+rVV10": 0.122, "PBEsol": 0.09, "RPBE": 0.082}, {"member": "Ag", "note": "Its own record lists a doubt, and the adatom is only metastable on the surface.", "r²SCAN+rVV10": -0.019, "RPBE": -0.011}, {"member": "In", "note": "Its own record lists a doubt, and the adatom is only metastable on the surface.", "r²SCAN+rVV10": 0.051, "PBEsol": 0.034, "RPBE": 0.027}, {"member": "Sb", "note": "Its own record lists a doubt, and the adatom is only metastable on the surface.", "r²SCAN+rVV10": 0.16, "PBEsol": 0.139, "RPBE": 0.13}, {"member": "W", "note": "Its own record lists a doubt, and the adatom is only metastable on the surface.", "PBEsol": -0.091, "RPBE": -0.082}, {"member": "Bi", "note": "Its own record lists a doubt, and the adatom is only metastable on the surface.", "r²SCAN+rVV10": 0.091, "PBEsol": 0.11, "RPBE": 0.106}], "agreement": {"margin": 0.02, "all methods": {"on_each_member's_sign": {"agree": 7, "disagree": 0, "too_close_to_tell": 4}, "on_each_pair's_order": {"agree": 43, "disagree": 1, "too_close_to_tell": 10}}, "RPBE against r²SCAN+rVV10": {"on_each_member's_sign": {"agree": 6, "disagree": 0, "too_close_to_tell": 4}, "on_each_pair's_order": {"agree": 35, "disagree": 1, "too_close_to_tell": 9}, "mean_difference": -0.0023, "mean_absolute_difference_as_percent_of_the_mean_size": 28.3, "mean_absolute_difference_in_changes_between_members_as_percent_of_their_mean_size": 25.3}, "PBEsol against r²SCAN+rVV10": {"on_each_member's_sign": {"agree": 7, "disagree": 0, "too_close_to_tell": 2}, "on_each_pair's_order": {"agree": 32, "disagree": 0, "too_close_to_tell": 4}, "mean_difference": -0.00356, "mean_absolute_difference_as_percent_of_the_mean_size": 15.9, "mean_absolute_difference_in_changes_between_members_as_percent_of_their_mean_size": 15.5}}}, {"quantity": "energy at the step's foot, from the terrace, in eV", "methods_and_checks": ["Plane-wave PAW in the DFT code. Sites and paths were searched on a learned potential that was corrected to each member's first method, and were converged in every semilocal one, while any hybrid's values are single points. The steps lie only four to six rows apart, and wider terraces weren't tried. That, the slab's thinness and its k-mesh can each move a small value by a large part of itself. It is negative where the step's foot binds the adatom more strongly than the terrace does. It wasn't checked against measurements."], "members": [{"member": "none", "r²SCAN+rVV10": -0.827, "PBEsol": -0.76, "RPBE": -0.645}, {"member": "Mg", "note": "Its own record lists a doubt, and the adatom is only metastable on the surface.", "r²SCAN+rVV10": -0.725, "PBEsol": -0.674, "RPBE": -0.565}, {"member": "Si", "note": "Its own record lists a doubt, and the adatom is only metastable on the surface.", "r²SCAN+rVV10": -0.688, "PBEsol": -0.648, "RPBE": -0.511}, {"member": "Ti", "note": "Its own record lists a doubt.", "PBEsol": -0.869, "r²SCAN+rVV10": -1.042, "RPBE": -0.718}, {"member": "Cu", "r²SCAN+rVV10": -0.842, "PBEsol": -0.753, "RPBE": -0.616}, {"member": "Zn", "note": "Its own record lists a doubt, and the adatom is only metastable on the surface.", "r²SCAN+rVV10": -0.854, "PBEsol": -0.769, "RPBE": -0.618}, {"member": "Ge", "note": "Its own record lists a doubt, and the adatom is only metastable on the surface.", "r²SCAN+rVV10": -0.61, "PBEsol": -0.582, "RPBE": -0.45}, {"member": "Ag", "note": "Its own record lists a doubt, and the adatom is only metastable on the surface.", "r²SCAN+rVV10": -0.835, "PBEsol": -0.763, "RPBE": -0.614}, {"member": "In", "note": "Its own record lists a doubt, and the adatom is only metastable on the surface.", "r²SCAN+rVV10": -0.621, "PBEsol": -0.596, "RPBE": -0.445}, {"member": "Sb", "note": "Its own record lists a doubt, and the adatom is only metastable on the surface.", "r²SCAN+rVV10": -0.544, "PBEsol": -0.519, "RPBE": -0.408}, {"member": "W", "note": "Its own record lists a doubt, and the adatom is only metastable on the surface.", "PBEsol": -1.246, "RPBE": -1.112}, {"member": "Bi", "note": "Its own record lists a doubt, and the adatom is only metastable on the surface.", "r²SCAN+rVV10": -0.551, "PBEsol": -0.538, "RPBE": -0.423}], "agreement": {"margin": 0.02, "all methods": {"on_each_member's_sign": {"agree": 12, "disagree": 0}, "on_each_pair's_order": {"agree": 58, "disagree": 1, "too_close_to_tell": 7}}, "RPBE against PBEsol": {"on_each_member's_sign": {"agree": 12, "disagree": 0}, "on_each_pair's_order": {"agree": 58, "disagree": 0, "too_close_to_tell": 8}, "mean_difference": 0.133, "mean_absolute_difference_as_percent_of_the_mean_size": 18.3, "mean_absolute_difference_in_changes_between_members_as_percent_of_their_mean_size": 9.3}, "r²SCAN+rVV10 against PBEsol": {"on_each_member's_sign": {"agree": 11, "disagree": 0}, "on_each_pair's_order": {"agree": 47, "disagree": 0, "too_close_to_tell": 8}, "mean_difference": -0.0607, "mean_absolute_difference_as_percent_of_the_mean_size": 8.9, "mean_absolute_difference_in_changes_between_members_as_percent_of_their_mean_size": 37.0}}}, {"quantity": "adsorption energy at the step's foot, in eV", "methods_and_checks": ["Plane-wave PAW in the DFT code. Sites and paths were searched on a learned potential that was corrected to each member's first method, and were converged in every semilocal one, while any hybrid's values are single points. The steps lie only four to six rows apart, and wider terraces weren't tried. That, the slab's thinness and its k-mesh can each move a small value by a large part of itself. An adsorption energy is from the clean slab and the free atom, and is negative where the atom binds. Against 26 measured adsorption energies of metal atoms, nearly all on metals, r²SCAN+rVV10's median error is 26% (0.53 eV; always guessing the measured median gives 15%), and it binds too strongly in 21. That misses our mark of 10%."], "members": [{"member": "none", "r²SCAN+rVV10": -3.634, "PBEsol": -3.68, "RPBE": -3.059}, {"member": "Mg", "note": "Its own record lists a doubt, and the adatom is only metastable on the surface.", "r²SCAN+rVV10": -3.549, "PBEsol": -3.606, "RPBE": -3.002}, {"member": "Si", "note": "Its own record lists a doubt, and the adatom is only metastable on the surface.", "r²SCAN+rVV10": -3.54, "PBEsol": -3.619, "RPBE": -2.992}, {"member": "Ti", "note": "Its own record lists a doubt.", "PBEsol": -3.877, "r²SCAN+rVV10": -3.775, "RPBE": -3.247}, {"member": "Mn", "note": "Its own record lists a doubt.", "PBEsol": -4.051, "r²SCAN+rVV10": -3.691, "RPBE": -3.128}, {"member": "Co", "note": "Its own record lists a doubt, and the adatom is only metastable on the surface.", "PBEsol": -3.416, "RPBE": -2.807}, {"member": "Cu", "r²SCAN+rVV10": -3.628, "PBEsol": -3.674, "RPBE": -3.019}, {"member": "Zn", "note": "Its own record lists a doubt, and the adatom is only metastable on the surface.", "r²SCAN+rVV10": -3.665, "PBEsol": -3.69, "RPBE": -3.046}, {"member": "Ge", "note": "Its own record lists a doubt, and the adatom is only metastable on the surface.", "r²SCAN+rVV10": -3.438, "PBEsol": -3.526, "RPBE": -2.89}, {"member": "Ag", "note": "Its own record lists a doubt, and the adatom is only metastable on the surface.", "r²SCAN+rVV10": -3.588, "PBEsol": -3.635, "RPBE": -2.977}, {"member": "In", "note": "Its own record lists a doubt, and the adatom is only metastable on the surface.", "r²SCAN+rVV10": -3.441, "PBEsol": -3.517, "RPBE": -2.865}, {"member": "Sb", "note": "Its own record lists a doubt, and the adatom is only metastable on the surface.", "r²SCAN+rVV10": -3.344, "PBEsol": -3.434, "RPBE": -2.83}, {"member": "Ta", "note": "Its own record lists a doubt, and the adatom is only metastable on the surface.", "r²SCAN+rVV10": -4.069}, {"member": "W", "note": "Its own record lists a doubt, and the adatom is only metastable on the surface.", "PBEsol": -4.154, "r²SCAN+rVV10": -4.206, "RPBE": -3.501}, {"member": "Bi", "note": "Its own record lists a doubt, and the adatom is only metastable on the surface.", "r²SCAN+rVV10": -3.356, "PBEsol": -3.452, "RPBE": -2.85}], "agreement": {"margin": 0.02, "all methods": {"on_each_member's_sign": {"agree": 14, "disagree": 0}, "on_each_pair's_order": {"agree": 79, "disagree": 2, "too_close_to_tell": 10}}, "PBEsol against r²SCAN+rVV10": {"on_each_member's_sign": {"agree": 13, "disagree": 0}, "on_each_pair's_order": {"agree": 70, "disagree": 1, "too_close_to_tell": 7}, "mean_difference": -0.0815, "mean_absolute_difference_as_percent_of_the_mean_size": 2.5, "mean_absolute_difference_in_changes_between_members_as_percent_of_their_mean_size": 35.7}, "RPBE against r²SCAN+rVV10": {"on_each_member's_sign": {"agree": 13, "disagree": 0}, "on_each_pair's_order": {"agree": 69, "disagree": 1, "too_close_to_tell": 8}, "mean_difference": 0.573, "mean_absolute_difference_as_percent_of_the_mean_size": 15.9, "mean_absolute_difference_in_changes_between_members_as_percent_of_their_mean_size": 25.2}}}]}